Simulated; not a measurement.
{"formula": "KAsSe2", "space_group": "Cc", "property": "relaxed structure and ground state", "method": {"name": "rVV10", "program": "VASP 6.6.1", "in_general": "The crystal is relaxed with density functional theory in VASP, a plane-wave PAW code, using rVV10, a nonlocal van der Waals functional, with spin. DFT starts from a learned potential's guess (PET-MAD or PET-OMat) where that lies near the starting structure, and from the starting structure too where the guess goes far. A few collinear magnetic orders are tried wherever a moment survives, and the relaxation keeps the starting symmetry unless such an order lowers it. All this is at 0 K, for perfectly ordered crystals, without zero-point energy, spin–orbit coupling or a Hubbard U. VASP gives the energies, forces and stresses, and our own optimiser moves the atoms and the cell, with the stress corrected for the finite cutoff.", "caveats": ["It is sometimes given in P1, a subgroup of this structure's Cc."]}, "structure": {"cell": {"a": 7.801, "b": 10.423, "c": 12.897, "beta": 109.36}, "sites": [["K", "4a", 0, 0.0257, 0], ["K", "4a", 0.0668, 0.282, 0.7693], ["As", "4a", 0.0136, 0.4309, 0.4489], ["As", "4a", 0.0685, 0.3362, 0.1796], ["Se", "4a", 0.3101, 0.4872, 0.2114], ["Se", "4a", 0.3524, 0.2259, 0.0104], ["Se", "4a", 0.338, 0.0511, 0.7451], ["Se", "4a", 0.3702, 0.1375, 0.4798]], "relaxed_in": "rVV10", "starting_structure": "a calculated one from the Materials Project", "before_relaxation": {"space_group": "Cc", "cell": {"a": 7.836, "b": 10.796, "c": 12.763, "beta": 107.81}, "sites": [["K", "4a", 0, 0.014, 0], ["K", "4a", 0.0596, 0.2744, 0.7615], ["As", "4a", 0.0119, 0.4261, 0.4442], ["As", "4a", 0.0746, 0.3511, 0.1783], ["Se", "4a", 0.3071, 0.4932, 0.2112], ["Se", "4a", 0.3431, 0.2189, 0.0012], ["Se", "4a", 0.3488, 0.0459, 0.7471], ["Se", "4a", 0.3921, 0.1241, 0.4842]]}}, "values": {"volume_Å3_per_atom": 30.92, "density_g_per_cm3": 3.65, "formation_energy_eV_per_atom": -0.608, "band_gap_eV": 1.23, "least_direct_gap_eV": 1.31, "magnetic_order": "none"}, "measured": ["Measured at an unlisted temperature: a = 7.750 Å, b = 10.576 Å, c = 12.627 Å and β = 107.87° (Sheldrick and Häusler, Zeitschrift für anorganische und allgemeine Chemie 561, 139, 1988; COD 1540955). The relaxed volume is 0.4% larger. In the measured cell, the relaxed fractional coordinates put every atom within 0.15 Å of its measured place. One As atom's 3 nearest Se in the measured crystal lie at a mean of 2.40 Å, and in the relaxed one the same atoms lie at a mean of 2.48 Å. Either the calculation or the measurement may be at fault, since published coordinates are often much less sure than the cell."], "notes_on_the_results": {"notes": ["Relaxed KAsSe₂: space group Cc, 16 atoms in the primitive cell, 30.92 Å³ per atom, 3.65 g/cm³", "Neighbours: K1 has 7 Se at 3.35 to 3.64 Å and 2 As at 3.66 and 3.91 Å [1 more As at 4.29 Å]. K2 has 7 Se at 3.20 to 3.63 Å and 2 As at 3.87 and 3.89 Å [2 more As at 4.13 to 4.15 Å]. As1 has 3 Se (1 at 2.35, 1 at 2.52 and 1 at 2.54 Å) and 1 K at 3.66 Å. As2 has 3 Se (1 at 2.38, 1 at 2.52 and 1 at 2.54 Å) and 2 K at 3.87 and 3.91 Å. Se1 and Se2 have 1 As at 2.35 to 2.38 Å and 4 K at 3.20 to 3.53 Å. Se3 and Se4 have 2 As at 2.52 to 2.54 Å (96° apart) and 3 K at 3.28 to 3.64 Å.", "Formation energy: −0.608 eV per atom, from bcc K (space group Im-3m), grey As (space group R-3m) and trigonal Se (space group P3_121).", "Magnetism: no moments survive from a start with parallel spins.", "Band gap (rVV10): 1.23 eV, indirect, from a point near k = (0, 0.33, 0) to a point near k = (0.04, 1, −0.18). The least direct gap is 1.31 eV, at a point near k = (0.04, 1, −0.18). Here k is in the reciprocal axes of the conventional cell."]}, "run_times": {"this_calculation": ["The learned potential PET-MAD, first guess at the structure, which DFT may not use (16 atoms): 12 s on 4 vCPUs (Intel Xeon).", "VASP, rVV10 single point, 2 runs (16 atoms): 73 s (45 k-points) and 94 s (12 k-points, spin-polarised, light settings) on 32 vCPUs.", "The learned potential PET-OMat, finite-difference Hessian to precondition DFT's relaxation (16 atoms): 9 s on 4 vCPUs (AMD EPYC).", "VASP, rVV10 relaxation (16 atoms, 12 k-points, 5 steps): 2.5 min on 32 vCPUs (Intel Xeon).", "VASP, rVV10 single point with band energies (16 atoms, 24 k-points, bands at 85 k-points): 2.8 min on 32 vCPUs (Intel Xeon).", "Together these used 4.3 vCPU-hours."]}}